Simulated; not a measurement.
{"formula": "Zr3Cu4Al2", "space_group": "C2/m", "property": "optical response and colour of a metal", "method": {"name": "r²SCAN", "program": "dft", "known_error": "In our tests on 21 metals, its reflectance near 633 nm missed the measured one by 4 percentage points in the median, but by 19 to 28 in copper, TiN and AuAl₂, and in an earlier test by 38 in VN."}, "notes": ["The spectrum is that of independent particles, without local fields or spin–orbit coupling. The free electrons' damping isn't calculated, but taken as 0.1 eV. The transitions between bands are smeared by 0.1 eV, and their lifetimes, which would smooth peaks and dips, are left out.", "A reflectance is a flat surface's at normal incidence, and the colour is that of its mirror reflection in daylight. They and ε are means over polarisations. The film is free-standing and has that mean ε, and the sunlight is AM1.5G. The sphere is far smaller than the wavelength, and a value for a range is a mean over photon energy.", "r²SCAN puts the filled d bands of Cu too high, so any transitions from them begin too low, in a true metal by some tenths of an eV.", "The lowest plasmon is taken as the first energy at which ε₁ rises through zero with an ε₂ under 2, or under 5 if that zero is sharp. The strongest peak of energy loss can lie far higher. Over 8 eV ε₁ often grazes zero, so the plasmon can be many eV wide, and another zero could have counted. Its energy hasn't been tested against measurement."], "structure": {"cell": {"a": 9.878, "b": 4.176, "c": 7.987, "beta": 116.09}, "sites": [["Zr", "2a", 0, 0, 0], ["Zr", "4i", 0.3462, 0, 0.3142], ["Cu", "4i", 0.0876, 0, 0.4229], ["Cu", "4i", 0.2903, 0, 0.9535], ["Al", "4i", 0.3693, 0, 0.7036]], "relaxed_in": "r²SCAN", "starting_structure": "a calculated one from the Alexandria database"}, "values": {"unscreened_plasma_energy_of_free_electrons_eV": 3.0, "least_unscreened_plasma_energy_over_polarisations_eV": 2.45, "polarisation_of_plasmon_and_onset": "in the direction in which the crystal conducts best", "lowest_plasmon_eV": 14.23, "interband_onset_eV": null, "reflectance_percent": {"450 nm": 45, "550 nm": 47, "633 nm": 53, "650 nm": 53}, "permittivity_at_633_nm": {"ε1": -2.5, "ε2": 15}, "interband_ε2": {"0.5 eV": 91, "0.75 eV": 54, "1 eV": 34, "1.25 eV": 29, "1.5 eV": 23, "2 eV": 14, "3 eV": 12, "5 eV": 11}, "plasmonic_quality_−ε1/ε2_at_633_nm": 0.17, "colour_CIELAB": {"L*": 75, "a*": 4, "b*": 3, "C*": 5}, "sunlight_absorbed_by_an_opaque_piece_percent": 43, "daylight_through_a_10_nm_film_percent": 33, "width_of_hyperbolic_range_eV": 0.0, "absorption_of_a_small_sphere_in_water_um2_per_um3": {"400 to 700 nm": 18, "700 to 1350 nm": 6.1}, "mean_interband_ε2_from_800_to_2500_nm": 42}, "ground_state": {"method": "r²SCAN", "program": "dft", "energy_above_hull_meV_per_atom": 79, "magnetic_order": "none"}, "notes_on_the_results": {"notes": ["The free electrons' plasma energy is 3.00 eV (3.5 at 10° from a, 2.9 along b and 2.5 at 36° from c). The plasmon is given for light polarised in the direction in which the crystal conducts best. That polarisation's ε₁ first rises through zero at 2.16 eV, but with an ε₂ of 13 that is too damped to count as a plasmon. The lowest zero that is sharp, or has little loss, is the plasmon at 14.23 eV.", "For light polarised in the direction in which the crystal conducts best, the ε₂ of the transitions between bands is already over 1 at 0.3 eV, the lowest energy that is looked at, so no onset is given. A clear window, in which it stays under 1 just above the plasmon, is looked for only where the plasmon lies under 5 eV.", "At 633 nm, by axis, ε is −8.2 + 16i at 57° from a, −0.08 + 14i at 31° from c and 0.77 + 15i along b. Depending on the polarisation, the reflectance runs from 48 to 62%, a contrast of 14 points.", "The absorption of a small sphere of it in water has no strong, clear peak between 0.5 and 5 eV, but rises to 43 μm² per μm³ by 5 eV. The sphere's plasmon needs ε₁ near −3.5 and a small ε₂.", "From 1.71 eV to 3.78 eV, ε₁ is negative for one polarisation and positive for another, and that is the widest of several such stretches. But to count as hyperbolic it has to be larger in size than ε₂ in both, and no such range is 0.05 eV wide. Within that stretch it comes nearest at 2.34 eV, where ε is −2.7 + 13i at 51° from a and 2.3 + 11i along b."]}, "run_times": {"this_property": ["r²SCAN single point with independent-particle optics (9 atoms, 432 k-points, 216-point k-mesh for the optics, 120 bands, k·p interpolation between the k-points): 85 s on 4 vCPUs (AMD EPYC)."]}}